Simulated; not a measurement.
{"formula": "CrCmPoO6", "space_group": "P-31c", "property": "effective masses", "method": {"name": "r²SCAN without spin–orbit coupling or phonons, as the bare bands' conductivity masses, averaged over each edge's carriers at 300 K", "program": "The DFT code and BoltzTraP2 26.3.1", "known_error": "We have no test on magnets or on f bands, whose masses depend strongly on the functional."}, "notes": ["A carrier's mass is the harmonic mean over directions.", "The distance to the next band is the least at one k-point, among the states within 0.1 eV of the edge.", "The masses are averaged over magnetic domains.", "The moments are held in their order, which a real crystal may have lost at 300 K. Another order, even of nearly the same energy, can halve or double a heavy mass.", "In reality an actinide's 5f bands are much changed by spin–orbit coupling and by correlation, which are left out, so the figures for any edge that is made of them are only a rough guide.", "The remaining notes are on the crystal's structure and ground state.", "Nearly all the compounds of Cm and Po from which the hull is built are copies of like elements' compounds, so a missing competing phase is likelier than usual.", "Without spin–orbit coupling, the gap in r²SCAN of a compound of Pb, Bi or Po can be far wider than the real one, as it is in PbTe and Bi₂Te₃.", "r²SCAN can choose the wrong magnetic order, or give one to a crystal that really has none."], "caution": "Some of these results are doubtful; see the notes after them.", "values": {"electron_mass_mₑ": 1.8, "electron_masses_by_direction_mₑ": {"in the ab plane": 2.1, "along c": 1.5}, "electron_density_of_states_mass_mₑ": 2.7, "effective_density_of_conduction_states_at_300_K_per_cm3": 1.1e+20, "distance_to_the_next_conduction_band_of_its_spin_eV": 0.06, "hole_mass_mₑ": 2.1, "hole_masses_by_direction_mₑ": {"in the ab plane": 2.1, "along c": 2.2}, "hole_density_of_states_mass_mₑ": 3.3, "effective_density_of_valence_states_at_300_K_per_cm3": 1.5e+20, "distance_to_the_next_valence_band_of_its_spin_eV": 0.02}, "structure": {"cell": {"a": 5.292, "c": 10.024}, "sites": [["Cr", "2c", "1/3", "2/3", 0.25], ["Cm", "2b", 0, 0, 0], ["Po", "2d", "2/3", "1/3", 0.25], ["O", "12i", -0.0194, 0.3518, 0.6403]], "relaxed_in": "r²SCAN", "starting_structure": "a guess, made by putting other elements into another crystal's structure, with its cell estimated from like compounds, by learned potentials and a fit to DFT's volumes"}, "ground_state": {"method": "r²SCAN", "program": "dft", "energy_above_hull_meV_per_atom": 137, "magnetic_order": "antiferromagnetic"}, "notes_on_the_results": {"notes": ["The gap of these bands, 0.54 eV, is well under HSE06's, 1.69, so their edges may be other states than the real ones, or have other shapes.", "The real crystal may be a metal, without these band edges.", "The magnetic cell is twice as large as the crystal's primitive cell. That folds the bands, so the next band can be the same one, brought from another wavevector.", "The remaining notes are on the crystal's structure and ground state.", "A non-collinear magnetic order, of which none was calculated, is likely to be lower.", "The ground state's band edges weren't searched for again with spin–orbit coupling, so its gap with that may be too wide."]}, "run_times": {"this_property": ["r²SCAN single point with band energies, 7 runs (36 atoms, 96 k-points, spin-polarised): from 2.0 min (bands at 36 k-points) to 20 min (bands at 220 k-points) on 16 vCPUs (Intel Xeon), summing to 51 min.", "BoltzTraP2, band interpolation and Boltzmann transport (36 atoms, 20 bands, 491 irreducible k-points): 6 s on 4 vCPUs (AMD EPYC).", "Together these used 13 vCPU-hours."]}}